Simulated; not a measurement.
{"formula": "Y2O2(CN2)", "space_group": "P-3m1", "property": "Seebeck coefficient against doping and temperature", "of": {"carriers": "holes"}, "method": {"name": "Boltzmann equation at a constant relaxation time, on HSE06's bands with spin–orbit coupling, as our own script fitted them to its levels and r²SCAN's", "program": "The DFT code and BoltzTraP2 26.3.1", "known_error": "In our only tests with gaps over 1 eV in r²SCAN, on three oxides and TiCoSb, whose gaps reach 2.2 eV, it fell short of all 14 measured coefficients, typically by a third. Our checks add no k-points between the lines that a note describes, so a value can occasionally be off by several times what they show, above all where many bands cross near an edge, as in a supercell."}, "notes": ["Each mass is that of one parabolic band with as many holes and the same conductivity or Seebeck coefficient.", "The values without an axis are for grains of all orientations side by side.", "While one sign of carrier conducts, the coefficient depends on how the relaxation time changes with energy, and not on its length. The second set of values has scattering in proportion to the density of states, which in doped crystals missed measurements by more, nearly always falling short, and sometimes had the wrong sign.", "Doping only moves the Fermi level in the static crystal's bands, which is crude at 10²¹ per cm³. Phonon drag and polarons are left out, and whether the crystal can be so doped or so heated isn't calculated.", "The remaining notes are on the crystal's structure and ground state.", "The gap in r²SCAN is typically 20 to 30% too narrow, by our tests."], "caution": "Some of these results are doubtful; see the notes after them.", "structure": {"cell": {"a": 3.708, "c": 8.18}, "sites": [["Y", "2d", "1/3", "2/3", 0.3226], ["C", "1a", 0, 0, 0], ["O", "2d", "1/3", "2/3", 0.6033], ["N", "2c", 0, 0, 0.15]], "relaxed_in": "r²SCAN", "starting_structure": "a calculated one from the Materials Project"}, "values": {"net_doping_per_cm3": [1e+18, 1e+19, 1e+20, 1e+21], "seebeck_coefficient_microvolt_per_K": {"300 K": [731, 533, 335, 141], "600 K": [797, 598, 400, 203], "900 K": [835, 636, 438, 240]}, "seebeck_coefficient_with_scattering_by_density_of_states_microvolt_per_K": {"300 K": [710, 512, 314, 125], "600 K": [774, 575, 377, 180], "900 K": [806, 608, 410, 211]}, "seebeck_coefficient_by_axis_microvolt_per_K": {"a": {"300 K": [728, 529, 331, 135], "600 K": [785, 587, 388, 190], "900 K": [816, 618, 419, 221]}, "c": {"300 K": [748, 550, 352, 165], "600 K": [836, 638, 440, 244], "900 K": [882, 683, 485, 287]}}, "conductivity_over_relaxation_time_1e18_per_ohm_m_s": {"300 K": [0.0083, 0.083, 0.84, 9.1], "600 K": [0.009, 0.09, 0.9, 9.1], "900 K": [0.0089, 0.089, 0.89, 8.9]}, "conductivity_over_relaxation_time_by_axis_1e18_per_ohm_m_s": {"a": {"300 K": [0.01, 0.1, 1.0, 11], "600 K": [0.01, 0.1, 1.0, 10], "900 K": [0.0096, 0.096, 0.96, 9.3]}, "c": {"300 K": [0.0045, 0.045, 0.46, 5.3], "600 K": [0.0061, 0.061, 0.62, 6.8], "900 K": [0.0074, 0.074, 0.75, 7.9]}}, "fermi_level_below_the_valence_band_top_eV": {"300 K": [-0.16, -0.1, -0.04, 0.05], "600 K": [-0.36, -0.24, -0.12, 0.02], "900 K": [-0.58, -0.4, -0.22, -0.02]}, "conductivity_mass_in_electron_masses": {"300 K": [3.4, 3.4, 3.3, 3.1], "600 K": [3.1, 3.1, 3.1, 3.1], "900 K": [3.2, 3.2, 3.2, 3.2]}, "seebeck_mass_in_electron_masses": {"300 K": [6.3, 6.3, 6.2, 5.6], "600 K": [5.2, 5.2, 5.2, 4.9], "900 K": [4.7, 4.7, 4.7, 4.5]}, "highest_power_factor_over_relaxation_time_1e10_W_per_m_K2_s": {"300 K": 18, "600 K": 38, "900 K": 51}, "doping_at_that_power_factor_per_cm3": {"300 K": 9e+20, "600 K": 1e+21, "900 K": 1e+21}, "seebeck_coefficient_at_that_power_factor_microvolt_per_K": {"300 K": 153, "600 K": 203, "900 K": 240}, "gap_of_these_bands_eV": 5.19}, "ground_state": {"method": "r²SCAN", "program": "dft", "energy_above_hull_meV_per_atom": 0, "magnetic_order": "none"}, "notes_on_the_results": {"notes": ["The bands are r²SCAN's, corrected by a fit to HSE06's own levels at 60 k-points. Near the edges the fit misses a point that is left out of it by about 1 meV, on average.", "The bands have a gap of 5.19 eV, against a gap of 4.37 eV in r²SCAN with spin–orbit coupling.", "Within 0.3 eV of their top, the valence bands have maxima at Γ (one valley) and at Γ (one valley, 0.04 eV lower).", "The sums count the calculated bands' states within 1.2 eV of the band edges, with BoltzTraP2's limit on the Fermi function's argument (fd._FD_XMAX) set to 60. For the second set, our script finds the mean squared velocity at each energy in bins of 0.005 meV, on up to eight randomly shifted k-meshes.", "BoltzTraP2 interpolated the bands from 732 k-points that symmetry leaves distinct, and misses further points near the edges by about 1 meV. The crystal's lattice planes lie up to 8.2 Å apart, so each k-point near a band edge was put on a line of 16 across the zone, at right angles to those planes. As a check, the sums were repeated with lines of half as many, and with a Fourier series that is smoother from one line to the next, each time with other random shifts. That changes the given tables of Seebeck coefficients and conductivities by 3% or less, with a coefficient's size taken as at least 86 μV/K and at most 500.", "The highest power factor is sought among the dopings of 10¹⁷ to 10²¹ per cm³ that give the coefficient the carriers' own sign, and leave the Fermi level within 0.5 eV of the gap. At 600 and 900 K it is still rising at one of those limits."]}, "run_times": {"this_property": ["r²SCAN+SOC single point with band energies, 5 runs (7 atoms, 108 k-points): from 7 s (bands at 54 k-points) to 15 s (bands at 207 k-points) on 16 vCPUs, summing to 57 s.", "r²SCAN+SOC single point with band energies, 2 runs (7 atoms, 108 k-points): 10 s (bands at 12 k-points) and 11 s (bands at 3 k-points) on 4 vCPUs (AMD EPYC).", "Gaussian-process model of a hybrid's correction to the bands, 3 runs: 1 to 2 s each on 4 vCPUs, summing to 4 s.", "HSE06+SOC single point with band energies, 2 runs (7 atoms, 75 k-points, light settings): 37 s (bands at 20 k-points) and 45 s (bands at 28 k-points) on 16 vCPUs (AMD EPYC).", "BoltzTraP2, band interpolation and Boltzmann transport, 3 runs (7 atoms, 5 bands): from 22 s (372 irreducible k-points) to 27 s (732 irreducible k-points) on 4 vCPUs (AMD EPYC), summing to 71 s.", "BoltzTraP2, band interpolation and search for valleys (7 atoms, 5 bands, 117 irreducible k-points): 4 s on 4 vCPUs (AMD EPYC).", "Together these used 44 vCPU-minutes."]}}